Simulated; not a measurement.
{"formula": "RbNaGa2H8", "space_group": "R-3", "property": "refractive index and optical absorption", "method": {"name": "r²SCAN by independent particles, moved to HSE06's gap, without excitons, local fields, phonons or spin–orbit coupling", "program": "dft", "known_error": "In our tests on 54 crystals with direct gaps over 1.2 eV, it missed the refractive index measured below the gap by 3% on average, while Abbe numbers were about a quarter too high, and absorption near the edge was often only half the measured."}, "notes": ["The onsets share the error of HSE06's gap. In our tests on 19 crystals other than halides to which it gave over 6 eV, HSE06 missed the measured gap, mostly an edge of absorption, by 0.65 eV on average, and was usually too narrow.", "Coordinates of k are in the reciprocal axes of the conventional cell.", "The remaining notes are on the crystal's structure and ground state.", "The gap in r²SCAN is typically 20 to 30% too narrow, by our tests."], "values": {"refractive_index_at_long_wavelengths": 1.63, "electronic_permittivity": 2.65, "refractive_index_at_589_nm": 1.66, "refractive_index_at_589_nm_by_polarisation": {"across c": 1.66, "along c": 1.65}, "birefringence_at_long_wavelengths": 0.007, "birefringence_at_589_nm": 0.008, "abbe_number": 31, "onset_of_direct_absorption_at_1_per_μm_eV": 6.57, "onset_above_band_gap_eV": 0.27, "onset_of_direct_absorption_at_10_per_μm_eV": 6.67, "direct_absorption_at_589_nm_per_μm": 0, "efficiency_of_an_ideal_solar_cell_0.5_μm_thick_by_direct_absorption_percent": 0.0}, "structure": {"cell": {"a": 5.15, "c": 23.799}, "sites": [["Rb", "3a", 0, 0, 0], ["Na", "3b", 0, 0, 0.5], ["Ga", "6c", 0, 0, 0.2453], ["H", "6c", 0, 0, 0.3122], ["H", "18f", 0.0088, 0.2968, 0.775]], "relaxed_in": "r²SCAN", "starting_structure": "a calculated one from the Alexandria database"}, "ground_state": {"method": "r²SCAN", "program": "dft", "energy_above_hull_meV_per_atom": 5, "magnetic_order": "none"}, "notes_on_the_results": {"notes": ["Every transition is moved up by 0.68 eV, which makes the least direct gap 6.50 eV, as in HSE06. The band gap in HSE06 is 6.30 eV, and without phonons nothing is absorbed between the two.", "The transition across r²SCAN's least direct gap, at a point near k = (0.01, 0.32, 1.21), is weak: its Kane energy 2|p|²/m is 0.15 eV, as a mean over polarisations (0.21 across c and 0.05 along c). The first transition at that point whose mean Kane energy is 1 eV or more lies 0.47 eV higher.", "The polarisations' onsets lie close together: their spread, from where one reaches 1 per μm to where all do, is 0.01 eV.", "Up to 14 eV, the mean ε₂, smoothed by 0.1 eV, has a peak of 8.0 at 7.6 eV."]}, "run_times": {"this_property": ["HSE06 single point with band energies (12 atoms, 32 k-points, bands at 3 k-points): 12 s on 16 vCPUs (Intel Xeon).", "r²SCAN single point with independent-particle optics (12 atoms, 108 k-points, 68 bands, k·p interpolation between the k-points): 21 s on 4 vCPUs (AMD EPYC).", "r²SCAN single point with independent-particle optics (12 atoms, 108 k-points, 1 k-point for the optics, 27 empty bands): 12 s on 4 vCPUs (Intel Xeon).", "Together these used 5.4 vCPU-minutes."]}}